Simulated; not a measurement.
{"series": "dissociative adsorption, as the site's atoms change (reaction: Ga(CH₃)₃(g) → Ga(CH₃)₂* + CH₃*; crystal: Si; face: (001)-2×1; cover of the other sites: H; site: neighbouring atoms of two dimers in one row)", "what_changes": "the site's atoms", "about": "These values are gathered from the members' own records, and the series may have further members that aren't given here. A pair of members is compared in the methods that have both. The methods disagree on it if two put it in opposite orders, each by more than any stated margin, and it's otherwise too close to tell if one is within that margin. Signs are counted likewise. A percentage is null where the mean size is within the margin. Agreement between methods doesn't show that they're right.", "quantities": [{"quantity": "the reaction energy, in eV", "methods_and_checks": ["Plane-wave PAW DFT on slabs in the DFT code, with no zero-point terms. A learned potential proposed the structures, r²SCAN+rVV10 converged them, and any other method is a single point on those. This sort of step missed our check against measurements. Against 3 measured activation energies of hydrides' and HCl's sticking on Si(001) and Ge(001), with zero-point terms added and the lowest of our mechanisms for each, r²SCAN+rVV10 was off by 0.33 eV on average (98% of their mean size), and too low in each. On the same structures the error was 0.26 eV (77%) in HSE06-D3(BJ), 0.21 eV (62%) in rev-vdW-DF2, 0.19 eV (57%) in RPBE. An apparent activation energy of sticking is only a rough measure of the saddle's energy from the gas. RPBE has no dispersion term, so can put a state that dispersion binds, as it does a large adsorbed molecule, far too high. The methods' agreement is therefore also counted without it."], "members": [{"member": "at neighbouring atoms of two dimers in one row (bare Ge and bare Ge)", "r²SCAN+rVV10": -2.47, "HSE06-D3(BJ)": -2.66, "rev-vdW-DF2": -2.36, "RPBE": -1.67}, {"member": "at neighbouring atoms of two dimers in one row (bare Si and bare Ge)", "r²SCAN+rVV10": -2.86, "HSE06-D3(BJ)": -3.01, "rev-vdW-DF2": -2.78, "RPBE": -2.05}, {"member": "at neighbouring atoms of two dimers in one row (bare Si and bare Si)", "r²SCAN+rVV10": -3.0, "HSE06-D3(BJ)": -3.16, "rev-vdW-DF2": -2.98, "RPBE": -2.26}], "agreement": {"margin": 0.03, "all methods but RPBE": {"on_each_member's_sign": {"agree": 3, "disagree": 0}, "on_each_pair's_order": {"agree": 3, "disagree": 0}}, "all methods": {"on_each_member's_sign": {"agree": 3, "disagree": 0}, "on_each_pair's_order": {"agree": 3, "disagree": 0}}, "HSE06-D3(BJ) against r²SCAN+rVV10": {"on_each_member's_sign": {"agree": 3, "disagree": 0}, "on_each_pair's_order": {"agree": 3, "disagree": 0}, "mean_difference": -0.167, "mean_absolute_difference_as_percent_of_the_mean_size": 6.0, "mean_absolute_difference_in_changes_between_members_as_percent_of_their_mean_size": 7.5}, "rev-vdW-DF2 against r²SCAN+rVV10": {"on_each_member's_sign": {"agree": 3, "disagree": 0}, "on_each_pair's_order": {"agree": 3, "disagree": 0}, "mean_difference": 0.07, "mean_absolute_difference_as_percent_of_the_mean_size": 2.5, "mean_absolute_difference_in_changes_between_members_as_percent_of_their_mean_size": 17.0}, "RPBE against r²SCAN+rVV10": {"on_each_member's_sign": {"agree": 3, "disagree": 0}, "on_each_pair's_order": {"agree": 3, "disagree": 0}, "mean_difference": 0.783, "mean_absolute_difference_as_percent_of_the_mean_size": 28.2, "mean_absolute_difference_in_changes_between_members_as_percent_of_their_mean_size": 13.2}}}, {"quantity": "the adsorption energy, in eV", "methods_and_checks": ["Plane-wave PAW DFT on slabs in the DFT code, with no zero-point terms. A learned potential proposed the structures, r²SCAN+rVV10 converged them, and any other method is a single point on those. This sort of step missed our check against measurements. Against 3 measured activation energies of hydrides' and HCl's sticking on Si(001) and Ge(001), with zero-point terms added and the lowest of our mechanisms for each, r²SCAN+rVV10 was off by 0.33 eV on average (98% of their mean size), and too low in each. On the same structures the error was 0.26 eV (77%) in HSE06-D3(BJ), 0.21 eV (62%) in rev-vdW-DF2, 0.19 eV (57%) in RPBE. An apparent activation energy of sticking is only a rough measure of the saddle's energy from the gas. RPBE has no dispersion term, so can put a state that dispersion binds, as it does a large adsorbed molecule, far too high. The methods' agreement is therefore also counted without it."], "members": [{"member": "at neighbouring atoms of two dimers in one row (bare Si and bare Ge)", "r²SCAN+rVV10": -0.77, "HSE06-D3(BJ)": -0.87, "rev-vdW-DF2": -0.88, "RPBE": -0.03}, {"member": "at neighbouring atoms of two dimers in one row (bare Si and bare Si)", "r²SCAN+rVV10": -0.73, "HSE06-D3(BJ)": -0.82, "rev-vdW-DF2": -0.88, "RPBE": 0.0}], "agreement": {"margin": 0.03, "all methods but RPBE": {"on_each_member's_sign": {"agree": 2, "disagree": 0}, "on_each_pair's_order": {"agree": 0, "disagree": 0, "too_close_to_tell": 1}}, "all methods": {"on_each_member's_sign": {"agree": 0, "disagree": 0, "too_close_to_tell": 2}, "on_each_pair's_order": {"agree": 0, "disagree": 0, "too_close_to_tell": 1}}, "HSE06-D3(BJ) against r²SCAN+rVV10": {"on_each_member's_sign": {"agree": 2, "disagree": 0}, "on_each_pair's_order": {"agree": 1, "disagree": 0}, "mean_difference": -0.095, "mean_absolute_difference_as_percent_of_the_mean_size": 12.7, "mean_absolute_difference_in_changes_between_members_as_percent_of_their_mean_size": 25.0}, "rev-vdW-DF2 against r²SCAN+rVV10": {"on_each_member's_sign": {"agree": 2, "disagree": 0}, "on_each_pair's_order": {"agree": 0, "disagree": 0, "too_close_to_tell": 1}, "mean_difference": -0.13, "mean_absolute_difference_as_percent_of_the_mean_size": 17.3, "mean_absolute_difference_in_changes_between_members_as_percent_of_their_mean_size": 100.0}, "RPBE against r²SCAN+rVV10": {"on_each_member's_sign": {"agree": 0, "disagree": 0, "too_close_to_tell": 2}, "on_each_pair's_order": {"agree": 0, "disagree": 0, "too_close_to_tell": 1}, "mean_difference": 0.735, "mean_absolute_difference_as_percent_of_the_mean_size": 98.0, "mean_absolute_difference_in_changes_between_members_as_percent_of_their_mean_size": 25.0}}}]}